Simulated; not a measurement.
{"property": "adsorption energy", "adsorbate": "SiHCl3", "adsorbate_name": "trichlorosilane", "adsorbate_formula": "HCl3Si", "surface": "bare NiSi(010), in the setting Pnma, whose b is the shortest axis", "series": ["Adsorption of the chlorosilanes on bare NiSi(010), in the setting Pnma, whose b is the shortest axis, changing the number of Cl", "Adsorption of SiHCl3 on bare silicides and aluminides, changing the compound"], "definition": "The energy of the slab with one adsorbate, less those of the relaxed clean slab and the free adsorbate, so that a negative one means binding. It has no zero-point, thermal or spin–orbit term.", "method": "Plane-wave PAW DFT, with a dipole correction and Gaussian smearing of 0.2 eV, extrapolated to none. r²SCAN+rVV10 relaxed the slabs at a cutoff of 570 eV with a shifted 2×2 mesh, and their energies are single points with a shifted 3×3 mesh. rev-vdW-DF2 and vdW-DF2 each relaxed the lowest structure and its references again, with no search of its own (so a looser form may be lower in it) and with the slab scaled to its own lattice, at 510 eV (570 for vdW-DF2). The free adsorbate is in a box, at Γ with 0.01 eV of smearing. The DFT code's cutoffs are the middle of a smooth edge, and its single points have its search for lower electronic states. The slab's runs have no spin.", "slab": "The slab was cut from the bulk crystal, with 5 atomic layers. The lowest 2 are held at the bulk's places. Its cell has 40 Ni and 40 Si, and one adsorbate on one side, which is 0.89 per nm².", "search": "The learned potential PET-MAD with D3 and another learned potential proposed poses from 208 starts and 48 further moves. DFT took a few steps in 13 trials, and went on to relax 4. The search was for the whole molecule, and didn't look for its reactions, whose products may lie much lower. Starts were put in contact, so a barrier may lie between the gas and a structure here.", "known_errors": "This sort of face wasn't checked against measurements. On others r²SCAN+rVV10 mostly bound small adsorbates too strongly, with mean errors of 23% for atoms, radicals and CO on bare metals, 31% for other molecules there and 41% on bare conducting compounds. Against the RPA on its own structures, on Cu, Ru, Mo and TiN, r²SCAN+rVV10 bound molecules more strongly by 0.42 eV on average (44%, in 38 cases), and atoms and radicals by 0.45 eV (12%, in 17). rev-vdW-DF2 did so by 21% and 13%. In 70 random cases, two searches that were at least as thorough as this one differed by over 0.05 eV in five (by up to 1.2 eV, or about 50%), and in a sixth only one of them found a minimum with the molecule whole. So a lower structure is missed in a few per cent or more. In 25 cases, 1.3 to 2 times the area moved the energy by 0.02 eV on average (1%), and 0.19 at most. On ten metallic faces two more held layers moved CO's and O's energies by 0.06 eV on average (2%), and by 0.13 at most.", "notes": ["This five-layer slab takes a (1×2) distortion of up to 0.5 Å, which is calculated and not a measured one, and an adsorbate can change it.", "The energies here count from a higher, metastable form."], "doubts": ["Some of these results are doubtful; see the notes after them."], "adsorption_energy_eV": {"r²SCAN+rVV10": -1.48, "rev-vdW-DF2": -1.24, "vdW-DF2": null}, "why_null": {"vdW-DF2": "It didn't keep this form in that functional. It is split into Cl3Si (bonded to the surface's Si) and H (bonded to the surface's Si). Within the adsorbate 1 Si–H bond opened."}, "agreement": "The 2 functionals agree on the sign. They span 0.24 eV, or 16% of r²SCAN+rVV10's value.", "lower_product_from_another_start": {"about": "So in r²SCAN+rVV10 the whole adsorbate is at best metastable. The barrier to this wasn't calculated and may be high, and other products may lie lower.", "binding": "It is split into Cl2HSi (bonded to the surface's Ni and Si) and Cl (bonded to the surface's Si). Within the adsorbate 1 Si–Cl bond opened.", "energy_from_the_same_zero_eV": {"r²SCAN+rVV10": -2.07, "rev-vdW-DF2": null, "vdW-DF2": -1.17}, "why_null": {"rev-vdW-DF2": "In that functional the slab distorted far from the adsorbate, so its energy isn't that of binding alone."}}, "log10_of_the_desorption_rate_per_s": {"about": "Only an estimate, which takes the binding energy for the barrier. Its prefactor of 1e16 per second is assumed, and could be off by two or three powers of ten. Each 0.1 eV of error in the energy is about another, and r²SCAN+rVV10 mostly binds too strongly, so the true rate is probably higher, and may lie outside the range. A reaction may come first.", "150 °C": {"r²SCAN+rVV10": -2, "range_over_the_functionals": [-2, 1]}, "300 °C": {"r²SCAN+rVV10": 3, "range_over_the_functionals": [3, 5]}}, "in_r²SCAN+rVV10": {"geometry": {"about": "A bond here is a distance within 0.4 Å of the sum of two covalent radii, or 0.3 Å with H.", "binding": "2 of its Cl are each bonded to 1 Ni of the surface; its Si is bonded to 1 Si of the surface.", "bonds_to_the_surface": {"adsorbate Cl (which had bonds to 1 Si) to surface Ni": {"ang": [2.28, 2.33], "bond_index_ICOBI": [0.23, 0.21]}, "adsorbate Si (which had bonds to 3 Cl and 1 H) to surface Si": {"ang": [2.38], "bond_index_ICOBI": [0.81]}}, "height_of_its_lowest_Si_over_the_outermost_Ni_and_Si_ang": 2.05, "its_most_changed_bonds_free_and_adsorbed_ang": {"Si–Cl": [[2.03, 2.336], [2.03, 2.302], [2.03, 2.061]], "Si–H": [[1.466, 1.659]]}, "largest_move_in_the_slab_but_for_H_ang": {"Si": 0.18}, "shortest_distance_to_its_periodic_images_ang": 7.76}, "parts_of_the_energy_eV": {"straining_the_slab": 0.28, "straining_the_adsorbate": 4.13, "joining_the_two_in_those_shapes": -5.89}, "rVV10's_term_within_the_whole_eV": -0.47, "bader_charges_e": {"net_on_the_adsorbate's_atoms": -1.0, "at_its_closest_bonds_before_and_after": {"adsorbate Cl (which had bonds to 1 Si)": [-0.77, -0.65], "surface Ni": [-0.53, -0.28], "adsorbate Si (which had bonds to 3 Cl and 1 H)": [2.97, 1.75], "surface Si": [0.27, 0.38]}}, "dipole_of_the_free_adsorbate_debye": 0.76, "work_function_clean_and_covered_eV": [4.81, 5.1], "d_band_centre_of_the_clean_site_from_the_fermi_level_eV": {"Ni": -1.97}, "vibrations": {"about": "Harmonic and unscaled. The slab is fixed but for atoms bonded to the adsorbate (unless 6.5 or more times as heavy as their partner), so some modes are partly the slab's. The zero-point change is with all of it fixed. The adsorbed list has only modes with over 12% of their kinetic energy on the adsorbate. Modes against the surface are rough, and those under 100 cm⁻¹ aren't listed.", "free_per_cm": [2303, 805, 803, 595, 593, 489, 250, 173, 173], "adsorbed_per_cm": [1196, 1138, 836, 556, 423, 302, 297, 275, 272, 248, 243, 229, 213, 204, 202, 145, 132], "change_of_zero_point_energy_on_adsorption_eV": -0.03}, "other_relaxed_structures": [{"binding": "2 of its Cl are each bonded to 1 Ni of the surface; its Si is bonded to 1 Si of the surface.", "closest_bonds": ["adsorbate Cl (which had bonds to 1 Si) to surface Ni, 2.27 Å", "adsorbate Cl (which had bonds to 1 Si) to surface Ni, 2.33 Å"], "energy_from_the_same_zero_eV": -1.3}], "structure": {"about": "In Å, from the slab's nearest atom, with z along the outward normal.", "cell_ang": [[10.179, 0.0, 0.0], [0.0, 11.095, 0.0], [0.0, 0.0, 28.0]], "adsorbate": ["Si -1.39 1.68 2.05", "H -0.10 0.79 1.53", "Cl -2.01 2.01 3.99", "Cl 0.22 3.31 2.28", "Cl -2.33 -0.45 2.14"], "nearest_atoms_of_the_slab": ["Si 0.00 0.00 0.00", "Ni -1.71 -1.46 0.19", "Ni 0.80 4.13 0.17", "Si -2.49 2.62 0.16", "Ni 0.97 1.64 -1.42", "Ni -1.55 1.06 -1.43", "Si 2.55 2.75 -0.12", "Ni -4.21 -2.22 -0.10", "Ni -1.69 4.91 -0.09", "Si -5.07 -0.04 -0.01", "Ni 0.90 -2.17 -0.10", "Si -3.12 -0.61 -1.41", "Si -0.66 3.28 -1.40", "Si 1.93 -0.58 -1.42", "Si 0.11 6.39 -0.02"]}}, "as_the_other_functionals_relaxed_it": {"rev-vdW-DF2": {"lattice_longer_by_percent": 0.9, "binding": "2 of its Cl are each bonded to 1 Ni of the surface; its Si is bonded to 1 Si of the surface. Within the slab 2 Ni–Si bonds formed.", "bond_from_its_Cl_to_Ni_ang": 2.29, "clean_slab's_largest_move_from_r²SCAN+rVV10's_scaled_one_ang": 0.5}}, "orbital_levels_from_the_vacuum_eV": {"about": "An empty level within 1.2 eV of the vacuum is left out.", "r²SCAN+rVV10": {"free_adsorbate": {"highest_filled": -8.33}}}, "notes_on_the_results": {"doubts": ["In rev-vdW-DF2 an atom of the slab far from the adsorbate moved by 0.4 Å, so that value may depend on the size of the cell, and compare two forms of the slab."]}, "runs_below": "They are those on the slab with its adsorbate, and any that ran out of memory. The references' had like inputs, and are left out with their warnings. The first steps were stopped after six on purpose, which the DFT code can call a failure.", "run_times": ["relaxations with a learned potential, and not DFT (85 atoms): 24 s on one shared H100.", "search for poses with the learned potential PET-MAD-S 1.6.0 and D3 (85 atoms): 862 s on 16 vCPUs (Intel Xeon).", "r²SCAN+rVV10 first steps from several poses in the DFT code, 4 runs (85 atoms): 557 to 1,302 s each on 8 vCPUs (Intel Xeon).", "r²SCAN+rVV10 relaxation, 4 runs (85 atoms): 125 to 420 s each on 8 vCPUs (AMD EPYC, Intel Xeon).", "r²SCAN+rVV10 forces at displaced structures, for vibrations, in the DFT code (85 atoms): 2,420 s on 8 vCPUs (AMD EPYC).", "run in the DFT code that needed more memory: 442 s on 8 vCPUs (AMD EPYC).", "r²SCAN+rVV10 single point (85 atoms): 370 s on 16 vCPUs (AMD EPYC).", "r²SCAN+rVV10 single point, 2 runs (85 atoms): 445 to 620 s each on 8 vCPUs (Intel Xeon).", "rev-vdW-DF2 relaxation, 2 runs (85 atoms): 155 to 167 s each on 8 vCPUs (AMD EPYC, Intel Xeon).", "rev-vdW-DF2 single point, 2 runs (85 atoms): 85 to 87 s each on 8 vCPUs (AMD EPYC).", "vdW-DF2 relaxation, 2 runs (85 atoms): 497 to 1,008 s each on 8 vCPUs (Intel Xeon).", "vdW-DF2 single point, 2 runs (85 atoms): 92 to 131 s each on 8 vCPUs (AMD EPYC)."]}